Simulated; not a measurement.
{"formula": "Mg2CdZn2Se5", "space_group": "Imm2", "property": "surface energy and band edges", "of": {"face": "(1 0 0)", "termination": "Mg2CdZn2Se5, with Mg2CdZn2Se5 at 2.06 Å beneath it as cut"}, "method": {"name": "r²SCAN+rVV10 on a slab, with HSE06 for the band edges that are marked so", "program": "dft", "known_error": "In our tests on ten faces, ionisation energies were on average 0.4 eV off in HSE06 and 0.8 in r²SCAN, and up to 1.1 and 1.7 too low (MgO), and seven faces' affinities 0.3 and 0.4 eV off on average, and up to 0.9 and 1.2; the surface energy is untested."}, "notes": ["The cut breaks 3.3 Mg–Se (2.55 Å), 3.3 Zn–Se (2.47 Å) and 1.6 Cd–Se (2.63 Å) bonds per nm², for the two new faces together.", "The slab is bare and stoichiometric. A learned potential (PET-OMat) chose its cut and starting positions, from which r²SCAN+rVV10 relaxed it, with its middle held. A reconstruction may have been missed.", "The remaining notes are on the crystal's structure and ground state.", "The gap in r²SCAN+rVV10 is typically 20 to 30% too narrow, by our tests."], "structure": {"cell": {"a": 4.116, "b": 20.595, "c": 5.891}, "sites": [["Mg", "4d", 0, 0.2003, 0], ["Cd", "2a", 0, 0, 0.0048], ["Zn", "4d", 0, 0.4004, 0.0013], ["Se", "2b", 0, 0.5, 0.2265], ["Se", "4d", 0, 0.1029, 0.2705], ["Se", "4d", 0, 0.3035, 0.2442]], "relaxed_in": "r²SCAN+rVV10", "starting_structure": "a calculated one, made by putting other elements into a structure from the Materials Project or the Crystallography Open Database and relaxing it with the learned potential PET-OMat", "slab": {"atoms": 80, "thickness_A": 16.5, "surface_cell": {"a": 5.89, "b": 20.59, "gamma": 90.0}}}, "values": {"surface_energy_J_per_m2": 0.56, "ionisation_energy_eV": 5.91, "electron_affinity_eV": 3.96, "ionisation_energy_hse06_eV": 6.23, "electron_affinity_hse06_eV": 3.77, "gap_at_face_eV": 1.95, "tensile_surface_stress_averaged_over_directions_N_per_m": 0.2, "outer_atoms_move_out_from_slab_middle_A": {"Cd": -0.45, "Se": {"least": 0.12, "greatest": 0.24}, "Mg": -0.38, "Zn": -0.52}}, "ground_state": {"method": "r²SCAN+rVV10", "program": "dft", "energy_above_hull_meV_per_atom": 21, "magnetic_order": "none"}, "run_times": {"this_property": ["The learned potential PET-OMat, first guess at the structure, which DFT may not use (10 atoms): 7 s on 4 vCPUs (Intel Xeon).", "The learned potential PET-OMat, screening and relaxations of candidate slabs, 3 runs (at most 128 atoms): from 40 s (1 face) to 5.3 min (14 faces) on 16 vCPUs (AMD EPYC), summing to 6.7 min.", "r²SCAN+rVV10 single point, 9 runs (cell with vacuum): from 15 s (50 atoms, 2 k-points) to 54 s (80 atoms, 4 k-points) on 16 vCPUs (AMD EPYC), summing to 4.4 min.", "r²SCAN+rVV10 single point, 3 runs (20 atoms, cell with vacuum): from 23 s (9 k-points) to 37 s (20 k-points) on 4 vCPUs (AMD EPYC), summing to 86 s.", "r²SCAN+rVV10 single point, 4 runs: from 8 s (10 atoms, 48 k-points) to 56 s (10 atoms, 60 k-points) on 4 vCPUs, summing to 1.9 min.", "r²SCAN+rVV10 single point, 2 runs (50 atoms, 4 k-points, cell with vacuum): 21 to 30 s each on 16 vCPUs (AMD EPYC).", "r²SCAN+rVV10 relaxation in a fixed cell (20 atoms, 12 k-points, cell with vacuum, 4 steps): 42 s on 16 vCPUs (Intel Xeon).", "r²SCAN+rVV10 relaxation in a fixed cell, 2 runs (50 atoms, cell with vacuum, 4 steps): 5 s (3 k-points) and 5 s (4 k-points) on one H100 GPU.", "r²SCAN+rVV10 relaxation in a fixed cell, 5 runs (cell with vacuum): from 17 s (20 atoms, 12 k-points, 4 steps) to 96 s (80 atoms, 4 k-points, 4 steps) on 16 vCPUs (AMD EPYC), summing to 3.5 min.", "r²SCAN+rVV10 single point with band energies, 4 runs (cell with vacuum): from 63 s (30 atoms, 20 k-points, bands at 33 k-points) to 3.1 min (80 atoms, 4 k-points, bands at 13 k-points) on 16 vCPUs (AMD EPYC), summing to 8.2 min.", "r²SCAN+rVV10 single point with band energies, 2 runs (10 atoms, bands at 1 k-point): 8 s (25 k-points) and 11 s (48 k-points) on 4 vCPUs (AMD EPYC).", "HSE06 single point (10 atoms, 48 k-points): 19 s on 16 vCPUs (AMD EPYC).", "HSE06 single point, 4 runs (cell with vacuum): from 35 s (20 atoms, 9 k-points) to 2.5 min (50 atoms, 3 k-points) on 16 vCPUs (AMD EPYC), summing to 5.3 min.", "Together these used 8.3 vCPU-hours and 10 s of an H100.", "These runs were for 4 cuts of its faces together."]}}